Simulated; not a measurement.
{"material": "amorphous Al₇₇Ti₂₃ oxide", "nominal_atomic_percent": {"Al": 29.45, "O": 61.76, "Ti": 8.8}, "how_its_cells_were_made": "The learned potential PET-MAD-S 1.6 cooled 6 melts of about 102 atoms (starting temperature 2900 to 3800 K) at 63 to 84 K/ps, with its pressure corrected to DFT's, to 45% of their starting temperature, and then to 300 K in a few ps. VASP, in r²SCAN+rVV10 without spin, then relaxed each glass's atoms and volume at 0 K. Springs kept the hot anions from pairing. So fast a quench leaves more disorder than a real glass has, and the composition may really crystallise or unmix.", "cell": "Number 6 of 6. One cell's values scatter about the glass's.", "atoms_in_the_cell": {"Al": 30, "O": 63, "Ti": 9}, "structure": {"method": "A learned potential's quench, last relaxed in r²SCAN+rVV10 by our DFT code.", "cubic_cell_side_angstrom": 10.382, "positions_angstrom": {"Al": [[4.89, 9.86, 7.24], [2.47, 2.81, 3.69], [10.33, 6.51, 0.76], [6.14, 1.58, 10.19], [2.88, 0.79, 6.12], [8.64, 10.14, 10.18], [1.13, 0.61, 3.15], [4.04, 0.72, 1.65], [6.81, 8.43, 8.9], [10.35, 2.06, 0.51], [0.3, 9.01, 5.46], [2.23, 4.11, 0.9], [7.71, 4.31, 5.09], [9.49, 2.97, 3.53], [6.42, 9.57, 1.63], [9.38, 8.82, 2.64], [8.26, 2.39, 8.29], [4.32, 4.33, 9.18], [7.51, 6.82, 1.92], [10.32, 4.09, 6.73], [3.08, 3.67, 6.73], [2.57, 9.02, 3.98], [7.92, 7.6, 4.97], [4.46, 4.83, 2.28], [2.73, 7.72, 6.4], [3.9, 9.2, 9.99], [4.78, 7.45, 2.99], [5.13, 5.72, 5.51], [0.34, 0.87, 7.92], [3.16, 1.47, 9.28]], "O": [[1.36, 7.54, 7.55], [9.64, 3.21, 1.67], [1.87, 0.08, 4.82], [9.96, 2.53, 7.66], [2.39, 8.21, 10.06], [9.47, 3.96, 5.13], [5.02, 7.93, 9.35], [3.66, 2.97, 8.33], [9.43, 5.45, 7.52], [6.37, 9.12, 7.38], [1.59, 4.49, 6.78], [1.63, 7.92, 4.99], [8.87, 5.82, 1.29], [4.64, 9.44, 1.19], [5.87, 5.16, 9.14], [6.99, 7.46, 0.23], [0.25, 0.64, 1.54], [1.89, 9.43, 2.45], [6.51, 2.93, 4.98], [3.26, 5.7, 8.82], [10.03, 9.77, 3.96], [7.68, 1.36, 6.75], [3.98, 4.36, 0.52], [7.88, 3.95, 3.21], [2.05, 1.13, 7.73], [1.38, 5.58, 0.47], [8.93, 1.5, 9.8], [7.5, 9.35, 4.92], [8.6, 8.9, 8.9], [6.37, 8.02, 2.61], [0.04, 8.13, 1.39], [2.87, 2.51, 5.4], [4.19, 8.65, 4.0], [4.2, 6.65, 1.51], [6.76, 10.27, 10.2], [7.51, 3.9, 6.99], [8.41, 1.54, 3.91], [0.73, 2.3, 3.7], [1.56, 2.71, 0.02], [2.68, 0.24, 0.23], [4.11, 6.75, 6.36], [6.97, 2.54, 1.12], [2.87, 1.38, 2.76], [6.45, 2.32, 8.63], [4.28, 0.06, 8.79], [0.3, 10.23, 9.47], [2.63, 4.23, 2.65], [4.77, 1.08, 6.37], [8.27, 9.63, 1.54], [7.0, 6.01, 5.3], [3.33, 9.39, 6.57], [4.48, 1.8, 0.27], [10.07, 10.34, 6.52], [5.02, 3.25, 2.91], [5.81, 0.68, 2.54], [8.33, 4.01, 9.63], [4.8, 4.17, 6.41], [9.39, 7.81, 6.01], [10.29, 6.91, 9.44], [8.63, 7.36, 3.33], [4.76, 5.83, 3.79], [7.58, 6.93, 8.07], [6.41, 5.35, 1.55]], "Ti": [[9.42, 7.41, 7.89], [5.38, 6.49, 0.07], [5.95, 2.46, 6.67], [7.99, 4.1, 1.19], [1.21, 9.57, 0.6], [6.47, 2.33, 3.08], [7.68, 5.11, 8.32], [8.46, 0.38, 5.34], [1.85, 6.7, 9.14]]}}, "density": {"method": "The volume that VASP's r²SCAN+rVV10 gave after the learned potential's quench.", "known_error": "It was 4% from the measured density (root mean square) in 45 oxide glasses and dense films.", "g_per_cm3": 3.34}, "thermal_conductivity": {"method": "Calculated by the harmonic theory of Allen and Feldman, in r²SCAN+rVV10 without spin, by our plane-wave PAW DFT code. That relaxed the cell's atoms again at its volume, to 0.003 eV/Å, and found its force constants by perturbation theory, at 500 eV and Γ. They were interpolated to 4×4×4 wavevectors, with the long-ranged forces of the Born charges. A mode's diffusivity sums its couplings to the others by the heat flux, and we gave that sum's delta function a Gaussian's standard deviation of 1.4 meV, which is four spacings of the lower half of the modes. The modes have Bose–Einstein statistics, and the structure is frozen at every temperature. Anharmonicity, the long free paths of sound waves, any electrons' heat and a film's interfaces are left out.", "known_error": "It usually reads low, and it failed its check on films. For about 55 bulk oxide glasses at room temperature, it gave a median 0.8 of the measured value, and 0.65 to 1.1 for eight in ten. About a quarter of those were measured as diffusivities, which we multiplied by our own heat capacities. For 19 oxide and nitride films the median was 0.8 too, but that range was 0.5 to 1.6, and it predicted the changes between one laboratory's films no better than assuming none. In–Zn and In–Ga–Zn oxides read 0.45 to 0.75, and no oxide of Hf or Zr could be checked. Other temperatures are nearly unchecked, and the cold values can be much lower still, as Si₃N₄'s was at 100 K.", "at_300_k_w_per_m_k": 1.37, "along_x_y_and_z_at_300_k_w_per_m_k": [1.39, 1.34, 1.39], "by_temperature_w_per_m_k": {"100 K": 0.53, "150 K": 0.833, "200 K": 1.07, "250 K": 1.24, "300 K": 1.37, "400 K": 1.54, "500 K": 1.63, "600 K": 1.69}}, "dielectric_response": {"method": "Perturbation theory in r²SCAN+rVV10 by our DFT code, on a shifted 2×2×2 mesh, with the ions' part from the harmonic modes at Γ. One soft mode can dominate that part in a cell.", "known_error": "These weren't themselves checked against measurements. In 356 oxide cells both constants were a median 2% above those of a method in VASP, whose static constant erred by about 25% against measured oxides. That one was 1.6 to 1.8 times too high for five of nine films with much La or Zr, and only 0.4 to 0.6 of the four highest measured constants, those of Nb₂O₅, SrTa₂O₆, LaLuO₃ and a bismuth borate.", "electronic_dielectric_constant": 3.45, "static_dielectric_constant": 12.9, "mean_born_charges_e": {"Al": 2.93, "O": -2.03, "Ti": 4.46}}, "run_times": ["r²SCAN+rVV10 relaxation, perturbation theory with a field and Allen–Feldman sums in our DFT code (102 atoms): 400 s on 16 vCPUs (AMD EPYC)."]}